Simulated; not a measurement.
{"material": "amorphous SiO₂/largely crystalline HfO₂ with an oxide layer of 75% Yb and 25% Ta", "family": "dipole layers between amorphous silica and largely crystalline hafnia", "design": {"dopant": "Yb", "codopant": "Ta", "share": 25}, "added_cations_1e14_per_cm2": {"Ta": 1.81, "Yb": 5.44}, "method": "Learned potentials made this structure. NEP89 quenched the two films, and PET-MAD relaxed them, and then, with every mass set to 25 u, melted the middle of the stack at 5000 K, held it at 3200 K for 4.5 ps, cooled it to 1400 K in 9 ps and then to 100 K, and relaxed it. r²SCAN in VASP at 420 eV (PAW, Γ point, dipole correction) then relaxed it for up to 12 steps, towards 0.12 eV/Å. Atoms tagged 0 stayed where the potentials put them, and those tagged 2 moved as one body. A threshold shift is the vacuum step of a blank, which is the same stack with a layer of HfO₂, less this stack's. The learned potential is poor for open 4f shells, so it melted Lu in place of Yb, and only the DFT relaxation tells the two apart. There Yb is trivalent, with its 4f electrons held in the core, so their levels are left out of the gap. Our DFT code has no PAW file of Eu, Gd or Yb with 4f in the core, so VASP calculated these cells. The undoped ones are our DFT code's.", "check_against_measurements": "This method missed its check: for six elements, differences between mean shifts were 0.32 V off, where 0.25 was allowed and predicting no change gives 0.44. That supports a large change's direction, and not its size. The other quantities are unchecked. No measured shift was compared for Yb.", "limits": "There is no silicon channel, gate metal or fixed charge, and the layer was put at the interface by hand. The potentials have no explicit long-range electrostatics. PET-MAD's energies favour large dipoles more than r²SCAN's do, so it probably exaggerates differences between layers. The slab's free faces can set its gap. The melt's height is fixed by an assumed volume for each oxide, which the added thickness mostly repeats.", "note": "This is one small glass. Its step scatters from glass to glass by 0.6 to 1.2 V, depending on the layer, so only the mean of many is a prediction. A state's shares are of its weight inside VASP's PAW spheres, and another division would give other shares.", "zero_of_the_shifts": "The blank only adds HfO₂ to HfO₂, which should shift nothing, yet its vacuum step lies 0.26 ± 0.05 V from that of the stack with no layer, for an unknown cause. So the zero of these shifts is unsure by about that much, and those from the blank were mostly more negative than the measured ones.", "threshold_shift_of_all_cells_V": {"mean": 0.003, "standard_error": 0.075, "cells": 128, "mean_from_the_stack_with_no_layer": 0.268}, "r2SCAN": {"vacuum_step_hafnia_less_silica_eV": -1.314, "slab_gap_eV": 3.907, "highest_filled_state_shares": {"O": 0.91, "Si": 0.0, "Hf": 0.06, "Ta": 0.01, "Yb": 0.03}, "lowest_empty_state_shares": {"O": 0.16, "Si": 0.0, "Hf": 0.83, "Ta": 0.01, "Yb": 0.0}, "threshold_shift_V": 0.143, "largest_force_left_eV_per_angstrom": 0.091, "dopants": {"Ta": {"effective_coordination_number": 4.81, "oxygen_bond_angstrom": 1.934, "share_of_its_oxygens_on_Si": 0.18, "share_of_its_oxygens_on_Hf": 0.73}, "Yb": {"effective_coordination_number": 4.66, "oxygen_bond_angstrom": 2.169, "share_of_its_oxygens_on_Si": 0.33, "share_of_its_oxygens_on_Hf": 0.54}}, "Si_O_Si_bridges": 44, "oxygens_on_one_Si": 8, "O_O_bonds": 0}, "structure_from_the_learned_potentials": {"cell_angstrom": [10.5, 10.5, 29.0], "elements": "O O O O O Si Si O O O O O O O Si O O Si O O O Si Si Si Si O O Si O O O Si O Si O O O O O O O Si O O O Si O Si O O Si Si O O Si O Si O O Si Si O O O Si O Si O O Si O Si Hf Hf Hf Hf Hf O O O O Hf O O Hf O Hf Hf Hf O O O O Hf O Hf O O O O O O O O O O O O O O O Hf Hf O Hf O Hf O O O Hf O Hf O O O O Hf O Hf O Hf Hf Hf O O O O O O O O O Hf Ta O O O O O Yb Ta O O Yb O O O O O Yb Yb Yb O Yb O", "tags": "1110111100111110000111101000101100000110110110000100000100101100011000012121212121222121221112221112222122112112122122121111221111112122122122111111111111111111111111", "positions_angstrom": [[7.559, 7.448, 11.541], [2.744, 7.54, 10.448], [2.201, 4.609, 10.031], [6.349, 4.383, 5.732], [9.394, 8.564, 9.949], [3.652, 7.18, 11.77], [2.079, 3.627, 11.322], [5.087, 6.298, 11.571], [3.03, 7.819, 6.085], [0.044, 4.913, 8.463], [9.765, 8.814, 13.114], [0.617, 4.004, 15.322], [0.411, 0.436, 12.312], [7.349, 4.889, 11.288], [3.511, 9.809, 13.169], [4.617, 9.996, 6.253], [5.6, 1.878, 5.739], [1.66, 4.864, 8.519], [2.139, 3.711, 7.487], [1.12, 4.231, 12.488], [10.239, 6.308, 14.058], [7.846, 3.369, 10.851], [2.478, 8.814, 9.43], [7.954, 4.515, 5.997], [6.57, 6.226, 10.885], [3.749, 8.804, 8.434], [10.024, 2.492, 7.418], [2.183, 3.877, 5.866], [6.675, 2.858, 9.85], [4.959, 3.397, 7.812], [2.015, 9.16, 13.421], [1.106, 0.678, 10.829], [3.728, 3.622, 5.436], [8.817, 10.15, 6.133], [9.662, 0.844, 5.401], [1.021, 2.878, 5.271], [1.15, 9.013, 8.432], [8.285, 2.606, 12.157], [6.457, 6.426, 9.289], [2.187, 6.271, 7.924], [1.508, 2.227, 10.755], [4.307, 1.925, 11.809], [5.723, 0.973, 8.212], [10.428, 0.411, 9.76], [2.256, 10.089, 10.416], [6.803, 7.678, 8.284], [1.872, 5.429, 5.458], [10.202, 9.527, 8.915], [5.679, 7.827, 7.115], [3.32, 0.718, 12.325], [5.149, 3.364, 6.184], [10.038, 2.383, 5.791], [9.385, 9.998, 7.634], [8.171, 4.303, 7.612], [5.798, 0.552, 6.629], [4.339, 1.948, 10.162], [9.48, 3.697, 8.36], [8.848, 3.365, 5.251], [3.502, 3.363, 12.098], [4.233, 8.568, 6.92], [7.926, 8.87, 10.63], [9.153, 3.353, 9.88], [7.244, 10.468, 6.25], [8.555, 5.945, 5.48], [9.135, 7.288, 6.2], [7.752, 10.083, 11.597], [5.413, 2.339, 9.01], [8.223, 7.359, 7.558], [0.26, 7.228, 6.377], [1.817, 6.752, 6.413], [8.934, 8.699, 5.398], [0.529, 9.753, 13.498], [0.921, 1.482, 23.313], [4.746, 5.092, 19.659], [3.515, 3.233, 22.228], [1.338, 5.304, 19.827], [8.764, 6.732, 22.205], [3.494, 3.413, 20.116], [2.399, 4.981, 21.933], [4.849, 1.654, 18.715], [7.644, 4.983, 21.92], [3.175, 6.782, 16.981], [4.886, 3.237, 23.702], [7.328, 10.227, 23.738], [6.18, 1.481, 23.324], [8.815, 10.101, 20.147], [3.516, 6.734, 22.225], [8.535, 7.276, 13.684], [8.762, 10.232, 22.204], [2.072, 3.23, 23.749], [5.079, 3.364, 15.174], [0.96, 2.875, 19.544], [7.927, 1.268, 18.33], [6.181, 4.982, 23.322], [10.13, 3.232, 23.68], [0.925, 4.98, 23.315], [5.637, 1.824, 12.656], [9.801, 9.288, 17.69], [2.942, 0.239, 17.622], [4.925, 1.489, 21.743], [4.926, 8.483, 21.741], [7.329, 6.732, 23.736], [2.071, 6.733, 23.742], [1.918, 5.319, 17.923], [7.645, 8.482, 21.917], [10.172, 1.486, 21.723], [6.978, 6.094, 14.302], [8.548, 3.048, 20.122], [10.173, 8.486, 21.725], [8.672, 7.032, 20.008], [3.53, 10.399, 20.082], [6.182, 8.48, 23.32], [8.096, 5.035, 19.163], [7.329, 3.234, 23.738], [0.924, 8.483, 23.313], [4.88, 6.861, 15.7], [3.514, 10.236, 22.224], [4.885, 10.236, 23.696], [6.288, 6.373, 19.774], [2.07, 10.233, 23.746], [10.352, 8.804, 19.554], [1.881, 8.148, 16.601], [2.649, 1.593, 19.308], [6.107, 10.1, 19.647], [10.131, 6.734, 23.679], [4.885, 6.734, 23.701], [4.343, 8.185, 18.083], [6.938, 8.233, 19.78], [3.256, 6.321, 20.119], [0.81, 3.587, 17.321], [7.154, 8.309, 17.811], [9.842, 1.505, 19.326], [8.762, 3.233, 22.205], [6.622, 1.71, 19.724], [2.397, 1.485, 21.93], [10.173, 4.981, 21.727], [7.576, 5.449, 17.328], [2.4, 8.486, 21.932], [4.923, 4.987, 21.742], [0.894, 0.097, 19.431], [10.129, 10.238, 23.678], [7.644, 1.482, 21.927], [0.819, 7.122, 19.72], [6.784, 6.924, 16.304], [1.263, 5.237, 14.098], [2.629, 2.747, 17.462], [4.539, 5.213, 17.7], [2.947, 6.222, 12.869], [0.175, 0.004, 14.862], [10.014, 4.747, 18.592], [8.643, 0.804, 12.999], [4.587, 10.023, 18.27], [7.651, 0.693, 14.834], [6.918, 8.905, 9.34], [4.658, 3.219, 17.208], [5.74, 0.067, 16.818], [4.225, 8.602, 12.32], [8.041, 8.232, 15.315], [10.428, 1.758, 17.406], [4.291, 10.175, 14.486], [5.634, 1.252, 14.711], [1.066, 10.07, 16.756], [4.772, 5.317, 14.204], [6.31, 3.706, 19.191], [7.943, 10.153, 16.728], [2.758, 5.518, 15.257]]}, "structure_after_r2SCAN": {"cell_angstrom": [10.5, 10.5, 29.0], "elements": "O O O O O Si Si O O O O O O O Si O O Si O O O Si Si Si Si O O Si O O O Si O Si O O O O O O O Si O O O Si O Si O O Si Si O O Si O Si O O Si Si O O O Si O Si O O Si O Si Hf Hf Hf Hf Hf O O O O Hf O O Hf O Hf Hf Hf O O O O Hf O Hf O O O O O O O O O O O O O O O Hf Hf O Hf O Hf O O O Hf O Hf O O O O Hf O Hf O Hf Hf Hf O O O O O O O O O Hf Ta O O O O O Yb Ta O O Yb O O O O O Yb Yb Yb O Yb O", "tags": "1110111100111110000111101000101100000110110110000100000100101100011000012121212121222121221112221112222122112112122122121111221111112122122122111111111111111111111111", "positions_angstrom": [[7.537, 7.519, 11.507], [2.71, 7.608, 10.429], [2.237, 4.67, 10.012], [6.349, 4.383, 5.732], [9.384, 8.581, 9.949], [3.639, 7.27, 11.722], [2.057, 3.683, 11.284], [5.078, 6.381, 11.572], [3.03, 7.819, 6.085], [0.044, 4.913, 8.463], [9.721, 8.938, 13.012], [0.57, 4.171, 15.195], [0.431, 0.516, 12.218], [7.331, 4.938, 11.267], [3.474, 9.891, 13.128], [4.617, 9.996, 6.253], [5.6, 1.878, 5.739], [1.66, 4.864, 8.519], [2.139, 3.711, 7.487], [1.078, 4.31, 12.41], [10.232, 6.477, 13.934], [7.817, 3.41, 10.846], [2.476, 8.869, 9.407], [7.954, 4.515, 5.997], [6.56, 6.278, 10.882], [3.749, 8.804, 8.434], [10.024, 2.492, 7.418], [2.183, 3.877, 5.866], [6.639, 2.885, 9.863], [4.959, 3.397, 7.812], [1.979, 9.225, 13.359], [1.116, 0.752, 10.744], [3.728, 3.622, 5.436], [8.817, 10.15, 6.133], [9.662, 0.844, 5.401], [1.021, 2.878, 5.271], [1.15, 9.013, 8.432], [8.27, 2.695, 12.173], [6.426, 6.446, 9.287], [2.187, 6.271, 7.924], [1.483, 2.308, 10.661], [4.258, 1.966, 11.74], [5.723, 0.973, 8.212], [10.426, 0.438, 9.706], [2.286, 10.186, 10.331], [6.803, 7.678, 8.284], [1.872, 5.429, 5.458], [10.202, 9.527, 8.915], [5.679, 7.827, 7.115], [3.256, 0.785, 12.272], [5.149, 3.364, 6.184], [10.038, 2.383, 5.791], [9.385, 9.998, 7.634], [8.171, 4.303, 7.612], [5.798, 0.552, 6.629], [4.276, 1.976, 10.102], [9.48, 3.697, 8.36], [8.848, 3.365, 5.251], [3.475, 3.405, 12.053], [4.233, 8.568, 6.92], [7.91, 8.934, 10.595], [9.124, 3.356, 9.872], [7.244, 10.468, 6.25], [8.555, 5.945, 5.48], [9.135, 7.288, 6.2], [7.738, 10.17, 11.531], [5.402, 2.344, 9.003], [8.223, 7.359, 7.558], [0.26, 7.228, 6.377], [1.817, 6.752, 6.413], [8.934, 8.699, 5.398], [0.503, 9.846, 13.401], [0.936, 1.789, 23.068], [4.766, 5.392, 19.435], [3.53, 3.539, 21.983], [1.349, 5.59, 19.629], [8.778, 7.039, 21.959], [3.488, 3.723, 19.888], [2.414, 5.288, 21.687], [4.837, 1.929, 18.53], [7.659, 5.29, 21.675], [3.157, 7.03, 16.778], [4.901, 3.543, 23.456], [7.343, 10.534, 23.493], [6.195, 1.788, 23.079], [8.825, 10.388, 19.925], [3.531, 7.041, 21.98], [8.513, 7.404, 13.598], [8.776, 10.539, 21.958], [2.087, 3.537, 23.504], [5.052, 3.541, 15.014], [0.951, 3.152, 19.33], [7.915, 1.535, 18.152], [6.196, 5.289, 23.076], [10.145, 3.539, 23.434], [0.94, 5.287, 23.07], [5.612, 1.854, 12.538], [9.778, 9.538, 17.498], [2.937, 0.513, 17.428], [4.94, 1.795, 21.497], [4.941, 8.789, 21.496], [7.344, 7.039, 23.49], [2.086, 7.04, 23.496], [1.936, 5.57, 17.744], [7.66, 8.788, 21.672], [10.187, 1.792, 21.478], [6.954, 6.248, 14.207], [8.568, 3.347, 19.896], [10.188, 8.793, 21.48], [8.681, 7.344, 19.781], [3.521, 10.694, 19.875], [6.197, 8.787, 23.074], [8.106, 5.318, 18.969], [7.344, 3.54, 23.492], [0.939, 8.79, 23.067], [4.828, 7.114, 15.474], [3.529, 10.542, 21.979], [4.9, 10.542, 23.451], [6.306, 6.654, 19.59], [2.085, 10.54, 23.5], [10.345, 9.061, 19.342], [1.873, 8.41, 16.429], [2.636, 1.883, 19.102], [6.109, 10.383, 19.455], [10.146, 7.04, 23.434], [4.9, 7.041, 23.456], [4.333, 8.439, 17.889], [6.92, 8.514, 19.584], [3.278, 6.615, 19.898], [0.797, 3.848, 17.175], [7.098, 8.56, 17.626], [9.822, 1.768, 19.116], [8.777, 3.54, 21.96], [6.597, 1.988, 19.524], [2.412, 1.792, 21.684], [10.188, 5.288, 21.482], [7.559, 5.707, 17.16], [2.415, 8.793, 21.686], [4.938, 5.294, 21.497], [0.885, 0.363, 19.191], [10.144, 10.545, 23.433], [7.659, 1.789, 21.681], [0.84, 7.408, 19.52], [6.708, 7.155, 16.149], [1.247, 5.39, 13.976], [2.613, 3.009, 17.286], [4.58, 5.512, 17.477], [2.906, 6.3, 12.775], [0.117, 0.165, 14.722], [10.019, 5.048, 18.398], [8.671, 0.872, 12.948], [4.568, 10.283, 18.087], [7.609, 0.856, 14.72], [6.909, 8.933, 9.303], [4.64, 3.489, 17.046], [5.736, 0.349, 16.659], [4.206, 8.688, 12.282], [7.991, 8.414, 15.174], [10.426, 2.017, 17.221], [4.242, 10.3, 14.437], [5.598, 1.399, 14.604], [1.052, 10.335, 16.612], [4.763, 5.48, 14.066], [6.3, 3.988, 19.016], [7.927, 10.364, 16.582], [2.744, 5.684, 15.148]]}, "run_times": ["melt and quench of 2 cells with the learned potential PET-MAD, 64 runs (166 atoms): 2,061 to 5,567 s each on 4 vCPUs (AMD EPYC, Intel Xeon).", "r²SCAN relaxation in VASP, 128 runs (166 atoms): 935 to 7,889 s each on 16 vCPUs (AMD EPYC, Intel Xeon).", "HSE06 single point in VASP, 4 runs (166 atoms): 1,552 to 1,945 s each on 16 vCPUs (AMD EPYC)."]}